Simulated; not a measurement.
{"title": "Diffusion of Os through NbC, by C vacancies", "series": ["Guests in NbC, on the C site", "Os in conducting carbides, on a non-metal's site"], "method": "Plane-wave PAW DFT in our DFT code, in a neutral periodic cell of the ideal crystal, of fixed size, at 0 K, with no zero-point energy or spin–orbit coupling. The learned potential PET-OMat-S 1.0 proposed starting structures, and gives none of the values. r²SCAN relaxed them with quicker settings: a 2×2×2 k-mesh, a smearing of 0.2 eV, coarser grids, larger cores for a host's late metals, and plane waves that fade out around 390 eV. r²SCAN's energies are single points at those structures, on a 5×5×5 mesh (interpolated from a coarser one) with that cutoff at 570 eV and a search for lower electronic and magnetic states, and are extrapolated from a smearing of 0.1 eV to none. PBEsol, RPBE and optB86b-vdW gave single points on the coarse mesh, with spin only where r²SCAN has moments and with those structures stretched to each one's own lattice, and take r²SCAN's correction for the mesh.", "search": "The potential found 15 forms and tried 108 paths between them. r²SCAN then made 16 relaxations, screened the saddles that could matter by single points, and made 11 climbing-image elastic bands, from bent starts. No saddle's vibrations were calculated. The search allows one vacancy, within 5.8 Å of the guest, and at most one host atom on a wrong site, so it leaves out clusters of vacancies. This is diffusion through the perfect lattice, while in a real film grain boundaries are often much faster.", "definitions": "The migration barrier is the highest saddle of the lowest path found on which the guest can travel without end, over the defect's lowest form. The pair has to travel as a whole, so the vacancy must also get round the guest, or leave it and come back. A binding energy is positive where the two attract. The activation energies are the highest saddle over the lone guest on its site, with and without the cost of making the vacancy, and hold at low temperature while few guests are paired. But where a vacancy costs less than the binding energy, most guests on these sites are paired in equilibrium, so the one with equilibrium vacancies counts from the pair, and equals the migration barrier. Clusters aren't allowed for. A guest that prefers another sort of site has to pay that difference too. A removed host atom goes to a reservoir at either of two limits. Each is where the host meets that pure element (body-centred cubic Nb; diamond) or, if that comes first, where the other element's vacancies cost nothing. Each method has its own limits, which are named as in r²SCAN. These are outer bounds, which ignore antisites, the host's other compounds and any that the guest would form. A relaxation volume is by how much the defect would swell a free crystal, and directions are on the conventional cell's three axes.", "known_errors": "Against measurements, the main method's activation energies with equilibrium vacancies, taken at a pure element's chemical potential or midway between the two and not at these records' narrower limits, were 51% off on average (2.25 eV, and at worst 101% too high, for Mo in MoSi₂) for 10 cases in TiC, ZrC, NbC, NiAl, MoSi₂, TiSi₂, CoSi₂ and TiN, and 9 were too high. That misses our mark for the values. The other functionals erred alike. The cell's size and the search's limits explain a part. The rest, which wasn't tested, is probably that real samples are off stoichiometry, and diffuse by clusters of defects or along boundaries. So diffusion in a real film may be many decades faster. The barrier wasn't checked apart from the other terms. In tests, a final mesh 1.6 times as dense moved 9 barriers by 0.01 eV on average (0.4% of their size, and 0.03 eV at most), and 21 vacancies' formation energies by 0.03 eV on average (1.4% of their size, and 0.13 eV at most). Cells of twice the size moved 14 barriers by 0.09 eV on average (3.0% of their size, and 0.39 eV at most), and 12 vacancies' formation energies by 0.07 eV on average (2.3% of their size, and 0.29 eV at most). VASP in our DFT code's place moved 7 barriers by 0.01 eV on average (0.3% of their size, and 0.02 eV at most), and 4 vacancies' formation energies by 0.01 eV on average (0.3% of their size, and 0.02 eV at most). The search can miss a lower path or form. Of 53 routes that a test searched again, twice as hard and with other potentials, 4 ended with a saddle or a resting form over 0.1 eV lower, and 2 with one that much higher, by up to 23% of the barrier. Binding energies are less sure in proportion. The denser mesh moved 7 of them by 0.03 eV on average (9% of their size, and 0.06 eV at most), and the larger cells moved 10 by 0.04 eV (10%, and 0.14 eV at most).", "host": {"name": "NbC", "structure": "rock salt", "space_group": "Fm-3m (225)", "r²SCAN lattice constants, Å": [4.482, 4.482, 4.482], "r²SCAN bulk modulus, GPa": 311, "supercell": "128 sites, at least 12.68 Å from their images", "formation energy, eV per atom": {"r²SCAN": -0.69, "PBEsol": -0.63, "RPBE": -0.61, "optB86b-vdW": -0.65}, "r²SCAN mean Bader charges, e": {"Nb": 1.85, "C": -1.85}}, "values": {"migration barrier, eV": {"r²SCAN": 2.34, "PBEsol": 2.3, "RPBE": 2.09, "optB86b-vdW": 2.33}, "binding energy of the lowest pair, eV": {"r²SCAN": -0.01, "PBEsol": 0.03, "RPBE": 0.03, "optB86b-vdW": 0.02}, "activation energy at a fixed concentration of vacancies, eV": {"r²SCAN": 2.34, "PBEsol": 2.27, "RPBE": 2.06, "optB86b-vdW": 2.31}, "r²SCAN binding energy of a pair 5.49 Å apart, eV": -0.01, "the path's highest hop that moves the guest": {"in which": "the guest moves 1.68 Å", "its top over the lowest pair, eV": {"r²SCAN": 0.98, "PBEsol": 1.11, "RPBE": 0.88, "optB86b-vdW": 1.15}}, "directions": "That barrier is for travel in all three dimensions."}, "rates": {"about": "Each is log₁₀ of a rate in s⁻¹, as ν exp(−E/kT) with that functional's energy. ν is 9.2 THz, the frequency in a sine-shaped well of the limiting hop's r²SCAN height, length and mass. That leaves out the entropy and the number of equivalent hops, which can add two or more decades, and an error of 0.1 eV is 0.75 decades at 400 °C.", "one pair's passages over the highest saddle": {"100 °C": {"r²SCAN": -18.6, "PBEsol": -18.1, "RPBE": -15.2, "optB86b-vdW": -18.5}, "400 °C": {"r²SCAN": -4.5, "PBEsol": -4.2, "RPBE": -2.6, "optB86b-vdW": -4.5}, "800 °C": {"r²SCAN": 2.0, "PBEsol": 2.2, "RPBE": 3.2, "optB86b-vdW": 2.0}}}, "the lowest form, in r²SCAN": {"form": "The guest is on a site of C, 0.01 Å from its centre. Empty site: C (5.5 Å from the guest).", "guest's nearest atoms' distances, Å": {"Nb": [2.43, 2.43, 2.44, 2.44, 2.44, 2.45]}, "guest's Bader charge, e": -1.34, "guest's Bader volume, Å³": 18.4, "guest's moment, μB": 0.0, "relaxation volume, Å³": 14.0, "atoms around the guest (x y z from it, Å)": "Nb 0.01 -2.43 -0.02; Nb -2.43 0.01 -0.02; Nb 0.01 0.01 -2.44; Nb -0.01 2.44 -0.01; Nb 2.44 -0.01 -0.01; Nb 0.03 0.03 2.45; C 0.00 -2.26 2.26; C -2.26 0.01 2.26; C -2.26 -2.26 -0.02; C 2.27 2.27 -0.01; C 2.27 0.02 2.27; C 0.01 2.27 2.27; C 2.28 -2.26 -0.01; C -2.27 2.28 -0.01; C 2.27 0.00 -2.28; C 0.00 2.27 -2.28; C 0.00 -2.27 -2.28; C -2.27 0.00 -2.28"}, "the highest saddle, in r²SCAN": {"on a hop in which": "an atom of C moves 3.2 Å", "that atom's nearest atoms' distances, Å": {"Os": [2.02], "Nb": [2.04, 2.05, 2.15], "C": [2.49]}, "guest's nearest atoms' distances, Å": {"C": [2.02], "Nb": [2.42, 2.43, 2.44, 2.49, 2.49, 2.5]}, "guest's Bader charge, e": -1.06, "guest's Bader volume, Å³": 17.5, "guest's moment, μB": 0.0, "relaxation volume, Å³": 19.2, "atoms around the guest (x y z from it, Å)": "C -1.26 1.40 0.72; Nb 0.05 -0.11 -2.42; Nb -0.01 -0.16 2.42; Nb 2.43 -0.09 0.02; Nb 0.05 -2.49 -0.01; Nb -2.49 -0.21 0.00; Nb 0.24 2.48 -0.16; C 0.06 2.21 -2.27; C -2.24 -0.09 -2.24; C 2.28 -0.07 2.27; C 2.35 2.20 0.00; C 2.31 -0.09 -2.27; C -2.24 -2.36 0.00; C 0.03 -2.35 -2.26; C 0.03 -2.33 2.28; C -2.29 -0.17 2.34; C 2.30 -2.35 0.01"}, "path": {"about": "Energies here are r²SCAN's with the quicker settings, over form A, which is the lowest with the final ones. These hops can be repeated without end, and each round advances the guest by 1.58 Å along [1 -1 0] on average.", "forms": {"A": {"energy, eV": 0.0, "form": "The guest is on a site of C, 0.01 Å from its centre. Empty site: C (5.5 Å from the guest)."}, "B": {"energy, eV": 0.23, "form": "The guest is on a site of C, 0.14 Å from its centre. Empty site: C (3.0 Å from the guest)."}, "C": {"energy, eV": 0.3, "form": "The guest lies off the sites, 0.92 Å from the nearest. Empty sites: C (0.9 Å from the guest), C (2.5 Å from the guest)."}}, "hops": [{"from": "B", "to": "B", "in which": "an atom of C moves 3.2 Å", "top, eV": 2.4}, {"from": "B", "to": "C", "in which": "the guest moves 0.81 Å", "top, eV": 0.41}, {"from": "C", "to": "C", "in which": "the guest moves 1.68 Å", "top, eV": 1.05}, {"from": "C", "to": "B", "in which": "the guest moves 0.81 Å", "top, eV": 0.41}]}, "notes_on_the_results": {"doubts": ["In PBEsol and RPBE, unlike r²SCAN, this ideal crystal would gain by forming vacancies or its elements at any chemical potentials, so they have no values at the limits. In PBEsol that may come only from a slight distortion of the perfect supercell."]}, "run_times": ["r²SCAN relaxation of the perfect supercell, in our DFT code (128 atoms): 99 s on 16 vCPUs (AMD EPYC).", "r²SCAN single points at the full cutoff, on the fine mesh with a search for lower electronic states, and on the coarse mesh, in our DFT code, 6 runs (127 to 128 atoms): 33 to 48 s each on one H100.", "single points in PBEsol, RPBE, optB86b-vdW, in our DFT code, 4 runs (127 to 128 atoms): 10 to 20 s each on one H100.", "relaxations of a reference crystal or molecule in each functional, in our DFT code, 8 runs (1 to 8 atoms): 7 to 20 s each on 8 vCPUs (AMD EPYC, AMD EPYC 9755).", "a search for forms and paths with the learned potential PET-OMat-S 1.0, which only proposes structures (127 atoms): 1,403 s on 8 vCPUs (AMD EPYC).", "a stretch of the search for the lowest path, which is many r²SCAN relaxations and elastic bands, in our DFT code (127 atoms): 261 s on one H100.", "a search for single sites' forms with the learned potential PET-OMat-S 1.0, which only proposes structures, 2 runs (127 to 128 atoms): 100 to 370 s each on 4 vCPUs (AMD EPYC, Intel Xeon).", "r²SCAN relaxations of one site, in our DFT code, 2 runs (127 to 128 atoms): 92 to 568 s each on 8 vCPUs (AMD EPYC, AMD EPYC 9755)."]}